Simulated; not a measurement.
{"formula": "Fe5Co2", "space_group": "P-1", "property": "relaxed structure and formation energy", "method": {"name": "r²SCAN", "program": "our DFT code", "known_error": "On magnetic metals in our tests, it missed measured formation enthalpies by 0.08 eV per atom and volumes by 2% on average. Its competing phases and elements may have used any of our builds. Put on one zero, their energies agreed within 0.13 meV per atom in nine of ten, but about one magnetic run in fifty ended in another state."}, "notes": ["A learned potential took the relaxation's first steps, and DFT finished it. No distortion of lower symmetry was looked for, except any that an order of spins or orbitals brings, so the crystal may be unstable against one.", "The hull is built from a list of measured and predicted phases of these elements, in the same method. Most of those were relaxed by a learned potential and then loosely by DFT, which in a few left the potential's cell as it was.", "In our tests the cohesive energies of 22 transition metals missed by 0.4 eV per atom on average, and a compound carries its elements' errors in proportion.", "The states at the Fermi level are averaged over about 0.1 eV.", "A label such as Fe1 counts that element's sites, in the structure's order.", "The formation energy is relative to ferromagnetic bcc Fe and ferromagnetic fcc Co (lower in r²SCAN than its usual form).", "r²SCAN puts the magnetic metals Cr, Fe and Co too low in energy beside many of their compounds, so one that has been made can seem unstable, most of all where that element is among its competing phases. In our tests, the formation energies of CoSb, Co₂P, Zr₂Co, HfCo₂, FeGe, FeSi and Cr₃Si lay about 0.1 to 0.2 eV per atom above measured ones, but those of Pt's alloys with Cr or Fe (CrPt₃, FePt, FePt₃ and Fe₃Pt) lay about as far below.", "r²SCAN can give a metal moments that are too large, or that the real one lacks, and can choose the wrong order."], "structure": {"cell": {"a": 2.467, "b": 6.182, "c": 6.176, "alpha": 118.27, "beta": 97.43, "gamma": 97.76}, "sites": [["Fe", "1a", 0, 0, 0], ["Fe", "2i", 0.1543, 0.5718, 0.8584], ["Fe", "2i", 0.4293, 0.7169, 0.5708], ["Co", "2i", 0.286, 0.143, 0.7143]], "relaxed_in": "r²SCAN", "before_relaxation": {"source": "a calculated one from the Alexandria database", "space_group": "P-1", "cell": {"a": 2.497, "b": 6.171, "c": 6.173, "alpha": 118.2, "beta": 97.58, "gamma": 97.79}, "sites": [["Fe", "1a", 0, 0, 0], ["Fe", "2i", 0.1474, 0.5717, 0.8579], ["Fe", "2i", 0.4292, 0.7159, 0.571], ["Co", "2i", 0.2891, 0.1433, 0.7151]]}}, "values": {"formation_energy_eV_per_atom": -0.103, "energy_above_hull_meV_per_atom": 43, "cohesive_energy_eV_per_atom": 4.79, "band_gap_eV": 0.0, "states_at_fermi_level_per_eV_per_atom": 0.36, "unenhanced_sommerfeld_coefficient_mJ_per_K2_per_mol_of_atoms": 0.86, "density_g_per_cm3": 8.23, "volume_Å3_per_atom": 11.45, "magnetic_order": "ferromagnetic", "kind_of_order_is_decided_in_this_method": true, "net_moment_μB_per_formula_unit": 17.03, "dimensions_of_bonding": 3, "is_polar": false, "nearest_neighbours_Å": {"Fe–Co": 2.44}, "neighbours": {"Fe1": "4 Co (2 at 2.45 and 2 at 2.84 Å) and 10 Fe (6 at 2.46 to 2.47 and 4 at 2.82 to 2.84 Å)", "Fe2": "4 Co (1 at 2.44, 1 at 2.45 and 2 at 2.85 Å) and 10 Fe (6 at 2.46 to 2.47 and 4 at 2.80 to 2.88 Å)", "Fe3": "4 Co (2 at 2.44 and 2 at 2.83 Å) and 10 Fe (6 at 2.46 to 2.49 and 4 at 2.83 to 2.88 Å)", "Co": "10 Fe (5 at 2.44 to 2.45 and 5 at 2.83 to 2.85 Å) and 4 Co (1 at 2.46, 2 at 2.47 and 1 at 2.84 Å)"}, "lowest_mixture_of_other_formulas": [{"formula": "Fe4Co", "space_group": "I4/mmm", "share_of_atoms": 0.51, "formation_energy_eV_per_atom": -0.109, "structure_is_from": "Alexandria"}, {"formula": "Fe5Co3", "space_group": "Im-3m", "share_of_atoms": 0.49, "formation_energy_eV_per_atom": -0.182, "structure_is_from": "the Materials Project"}], "energy_above_that_mixture_meV_per_atom": 41}, "repeats": [{"of": "relaxation and ground state", "report": ["VASP relaxed Fe₅Co₂ again in r²SCAN, from our DFT code's structure but with its own starting spins, with VASP's own PAW files and energies of the elements. Our DFT code's values are in brackets.", "It has space group P-1, with a = 2.466 Å (2.467 Å), b = 6.178 Å (6.182 Å), c = 6.171 Å (6.176 Å), α = 118.30° (118.27°), β = 97.36° (97.43°), γ = 97.81° (97.76°), and no atom shifted by more than 0.001 Å within the cell.", "Formation energy: −0.103 eV per atom (−0.103).", "Volume: 11.43 Å³ per atom (11.45).", "Gap: 0.00 eV (0.00).", "Net moment: 17.06 μB per formula unit (17.03).", "Largest site moment: 2.80 μB (2.80).", "Magnetism: ferromagnetic, with a net moment of 17.06 μB per formula unit (μ₀M = 2.485 T). The moments within atomic spheres, whose radii are about 0.4 of each atom's shortest bond and so grow with it, are Fe1 2.80, Fe2 2.80, Fe3 2.80, Co 2.02 μB.", "This is the lowest state found from 39 collinear starts. On the structure relaxed from parallel spins, rougher runs with fewer k-points give the states these energies in meV per Fe or Co atom, by the share of pairs that are opposed: parallel, 0; none of Co–Fe3 at 2.44 Å, half of Co–Fe2 at 2.44 Å and none of Co–Fe1 at 2.45 Å, +187; half of Co–Fe3 at 2.44 Å, none of Co–Fe2 at 2.44 Å and none of Co–Fe1 at 2.45 Å, +190; all of Co–Fe3 at 2.44 Å, none of Co–Fe2 at 2.44 Å and none of Co–Fe1 at 2.45 Å, +309; Co opposed to Fe (all of Co–Fe3 at 2.44 Å, all of Co–Fe2 at 2.44 Å and all of Co–Fe1 at 2.45 Å) (1.3 μB on Co), +332. With each relaxed and with the full k-points, the best other state lies 175 meV per Fe or Co atom higher. The list leaves out further states, from +194 up."], "run_times": {"this_calculation": ["The learned potential PET-OMat, finite-difference Hessian to precondition DFT's relaxation, 5 runs: from 8 s to 15 s (both of those: 14 atoms) on 4 vCPUs, summing to 61 s."]}}], "notes_on_the_results": {"notes": ["The crystal lies 43 meV per atom above another structure of this formula, one from Alexandria in space group R-3m. That structure has a formation energy of −0.146 eV per atom and 11.5 Å³ per atom, and is listed with 7 atoms in its primitive cell. On its own mesh of k-points, that structure's gap is zero in r²SCAN."]}, "run_times": {"relaxation_and_ground_state": ["The learned potential PET-OMat, first guess at the structure, which DFT may not use (7 atoms): 13 s on 4 vCPUs (AMD EPYC).", "Our DFT code, r²SCAN single point, 2 runs (7 atoms): 15 s (480 k-points, light settings) and 16 s (144 k-points, spin-polarised) on 4 vCPUs (AMD EPYC).", "Our DFT code, r²SCAN single point, 47 runs (spin-polarised): from 7 s (7 atoms, 480 k-points, light settings) to 33 s (7 atoms, 1,232 k-points) on 16 vCPUs, summing to 11 min.", "Our DFT code, r²SCAN relaxation, 5 runs (spin-polarised): from 25 s (14 atoms, 280 k-points, 3 steps) to 46 s (7 atoms, 1,232 k-points, 5 steps) on 16 vCPUs (AMD EPYC), summing to 2.9 min.", "Our DFT code, r²SCAN single point with band energies, 4 runs (7 atoms, 1,232 k-points, spin-polarised): from 36 s (bands at 405 k-points) to 41 s (bands at 406 k-points) on 16 vCPUs, summing to 2.5 min.", "Together these used 4.5 vCPU-hours."]}}